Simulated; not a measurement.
{"formula": "BaMgBiI", "space_group": "R-3m", "property": "refractive index and optical absorption", "method": {"name": "r²SCAN with spin–orbit coupling, by independent particles, with the shift that would give HSE06's gap without the coupling, and without excitons, local fields or phonons", "program": "dft", "known_error": "In our tests it missed 15 measured gaps of compounds of Tl, Pb or Bi by 0.4 eV on average, mostly too low, and eight refractive indices were 4% too high."}, "notes": ["Each transition is smeared by 0.1 eV, which limits how well an onset is placed.", "Local fields would lower the index and the absorption most for light polarised perpendicular to its layers. In our tests on four layered semiconductors, that index less the one within the layers was 0.2 to 0.6 too high, so a large birefringence may be half the real one, and a small one many times too small or of the wrong sign.", "The remaining notes are on the crystal's structure and ground state.", "Without spin–orbit coupling, the gap in r²SCAN+rVV10 of a compound of Pb, Bi or Po can be far wider than the real one, as it is in PbTe and Bi₂Te₃.", "With spin–orbit coupling a gap in r²SCAN+rVV10 is usually too narrow, so it needn't be nearer the real one than the gap without."], "caution": "Some of these results are doubtful; see the notes after them.", "structure": {"cell": {"a": 4.913, "c": 45.726}, "sites": [["Ba", "6c", 0, 0, 0.09], ["Mg", "6c", 0, 0, 0.3113], ["Bi", "6c", 0, 0, 0.3757], ["I", "6c", 0, 0, 0.2019]], "relaxed_in": "r²SCAN+rVV10", "starting_structure": "a calculated one from the Alexandria database"}, "values": {"refractive_index_at_long_wavelengths": 2.7, "electronic_permittivity": 7.27, "refractive_index_at_589_nm": 3.31, "refractive_index_at_589_nm_by_polarisation": {"across c": 3.32, "along c": 3.28}, "birefringence_at_long_wavelengths": 0.103, "birefringence_at_589_nm": 0.041, "abbe_number": null, "onset_of_direct_absorption_at_1_per_μm_eV": 1.51, "onset_above_band_gap_eV": 0.31, "onset_of_direct_absorption_at_10_per_μm_eV": 2.17, "direct_absorption_at_589_nm_per_μm": 8.6, "efficiency_of_an_ideal_solar_cell_0.5_μm_thick_by_direct_absorption_percent": 24.3}, "ground_state": {"method": "r²SCAN+rVV10", "program": "dft", "energy_above_hull_meV_per_atom": 46, "magnetic_order": "none"}, "notes_on_the_results": {"notes": ["Every transition is moved up by 0.06 eV, which without the coupling would make the least direct gap 1.74 eV, as in HSE06. The coupling narrows r²SCAN's least direct gap by 0.52 eV, to 1.16 eV, which the shift makes 1.22 eV. It narrows r²SCAN's band gap by 0.53 eV, and the same change turns the 1.73 eV in HSE06 into 1.20 eV.", "Some polarisation reaches 1 per μm at 1.48 eV, and at 1.83 eV all of them do, a spread of 0.35 eV. By axis, it is first reached at 1.48 eV across c and 1.83 eV along c.", "Up to 8 eV, the mean ε₂, smoothed by 0.1 eV, has a peak of 8.7 at 3.4 eV.", "Light of 589 nm lies above the direct gap, so the index there is the real part of a complex one, which we haven't tested and which can change fast with the wavelength. The mean index rises by 0.3575 from 656 to 486 nm, for an Abbe number of 6.5, which doesn't count, since the crystal absorbs at or near those wavelengths.", "Sunlight (AM1.5G) offers 40.1 mA/cm² above the band gap of 1.20 eV, of which a film 500 nm thick on a mirror, with no reflection at its front, absorbs 29.5. With only the radiative loss of a perfect absorber with that gap, a film's efficiency would be 24.3%.", "Without the coupling, by the same functional and shift, absorption would reach 1 per μm at 1.97 eV, which is 0.24 eV above its band gap of 1.73 eV; the spread between polarisations would be 0.41 eV; at 589 nm the absorption would be 3.2 per μm and the index 3.32; a film's efficiency would be 20.8%."]}, "run_times": {"this_property": ["r²SCAN single point, 2 runs (8 atoms): 7 s (49 k-points) and 12 s (128 k-points) on 4 vCPUs (Intel Xeon).", "r²SCAN single point with band energies, 2 runs (8 atoms, 49 k-points): 9 s (bands at 14 k-points) and 15 s (bands at 35 k-points) on 4 vCPUs (Intel Xeon).", "HSE06 single point with band energies (8 atoms, 49 k-points, bands at 3 k-points): 33 s on 16 vCPUs (Intel Xeon).", "r²SCAN+SOC single point with band energies (8 atoms, 49 k-points, with a search for the band edges over many further k-points): 10 s on 16 vCPUs (AMD EPYC).", "r²SCAN+SOC single point with independent-particle optics (8 atoms, 64 k-points, 4,096-point k-mesh for the optics, 232 bands): 13 min on 16 vCPUs (Intel Xeon).", "r²SCAN single point with independent-particle optics (8 atoms, 64 k-points, 4,096-point k-mesh for the optics, 116 bands): 1.8 min on 16 vCPUs (Intel Xeon).", "r²SCAN single point with independent-particle optics (8 atoms, 64 k-points, 116 bands, k·p interpolation between the k-points): 38 s on 4 vCPUs (AMD EPYC).", "Together these used 4.2 vCPU-hours."]}}